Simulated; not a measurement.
{"formula": "C10H12F6FeN4O6S2", "space_group": "P-1", "property": "magnetic ground state among collinear orders", "method": {"name": "r²SCAN+rVV10", "program": "dft", "known_error": "On insulators without a U in our tests, it told rightly whether a magnet has a net moment or is an antiferromagnet in 124 of 135, missed measured ordered moments by 0.4 μB on average, and gave an order to 9 of 22 that really have none. Its competing phases and elements may have used any of our builds. Put on one zero, their energies agreed within 0.13 meV per atom in nine of ten, but about one magnetic run in fifty ended in another state."}, "notes": ["The moments are spins alone, and a site's is that within a sphere whose radius is about 0.4 of its atom's shortest bond.", "A label such as O1 counts that element's sites, in the structure's order.", "Without a U, the gap in r²SCAN+rVV10 of a compound with moments on an open d shell can be several times too narrow."], "caution": "Some of these results are doubtful; see the notes after them.", "values": {"magnetic_order": "ferromagnetic", "kind_of_order_is_decided_in_this_method": false, "net_moment_μB_per_formula_unit": 4.0, "magnetisation_T": 0.1, "site_moments_μB": {"Fe": 3.49, "O1": 0.04}}, "structure": {"cell": {"a": 6.412, "b": 8.257, "c": 8.843, "alpha": 87.36, "beta": 86.99, "gamma": 80.93}, "sites": [["Fe", "1a", 0, 0, 0], ["C", "2i", 0.1085, 0.7345, 0.4396], ["C", "2i", 0.1809, 0.3338, 0.9257], ["C", "2i", 0.2191, 0.4853, 0.8515], ["C", "2i", 0.4117, 0.8439, 0.7937], ["C", "2i", 0.4114, 0.2151, 0.3066], ["O", "2i", 0.1446, 0.9274, 0.2031], ["O", "2i", 0.2769, 0.6333, 0.1809], ["O", "2i", 0.467, 0.8065, 0.3256], ["N", "2i", 0.1436, 0.2144, 0.9863], ["N", "2i", 0.2677, 0.8874, 0.8731], ["H", "2i", 0.0715, 0.5485, 0.8064], ["H", "2i", 0.2728, 0.5626, 0.9336], ["H", "2i", 0.2798, 0.1509, 0.2862], ["H", "2i", 0.3378, 0.4592, 0.7596], ["H", "2i", 0.3646, 0.3471, 0.2857], ["H", "2i", 0.4557, 0.1913, 0.4241], ["S", "2i", 0.2701, 0.778, 0.2683], ["F", "2i", 0.0908, 0.2699, 0.5938], ["F", "2i", 0.1085, 0.8468, 0.5434], ["F", "2i", 0.1893, 0.5877, 0.5012]], "relaxed_in": "r²SCAN+rVV10", "starting_structure": "a measured one from the Crystallography Open Database"}, "ground_state": {"method": "r²SCAN+rVV10", "program": "dft", "energy_above_hull_meV_per_atom": 330}, "notes_on_the_results": {"notes": ["The lowest orders that were compared lie within 1 meV per magnetic atom of each other, so in this method the crystal would order only below about 10 K, if at all, unless other pairs of spins couple more strongly.", "Its volume ends 8% smaller than in the measured structure from which it began. The calculation leaves out thermal and zero-point expansion.", "The magnetic order is undecided, since the lowest states are too close to rank with confidence. One of them has opposed spins and no net moment, and the values are for another.", "This is the lowest state found from nine collinear starts. With the full k-points, and relaxed only where that promised a gain, the best other state, in which the share of Fe–Fe pairs that are opposed is all at 6.41 Å, all at 8.26 Å and none at 8.84 Å, lies within 0.1 meV per Fe of it.", "Other spin states of Fe were relaxed from the one that is given, of a net 4 μB per Fe, with any net moment held. They kept its symmetry, so another distortion could lower them. The state without spin polarisation lies 221 meV per Fe higher. The state of 2 μB lies 560 meV per Fe higher."]}}